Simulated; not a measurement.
{"formula": "CdMoTeO6", "space_group": "P-42_1m", "property": "relaxed structure and ground state", "method": {"name": "PBE+D3", "program": "dft", "in_general": "The crystal is relaxed with density functional theory in a plane-wave PAW code, using PBE+D3, with spin. That is PBE, a GGA functional, with the D3(BJ) correction for dispersion forces. DFT starts from a learned potential's guess (PET-MAD or PET-OMat) where that lies near the starting structure, and from the starting structure too where the guess goes far. A few collinear magnetic orders are tried wherever a moment survives, and the relaxation keeps the starting symmetry unless such an order lowers it. All this is at 0 K, for perfectly ordered crystals, without zero-point energy, spin–orbit coupling or a Hubbard U."}, "caution": "Some of these results are doubtful; see the notes after them.", "values": {"volume_Å3_per_atom": 14.17, "density_g_per_cm3": 5.63, "formation_energy_eV_per_atom": -1.538, "band_gap_eV": 3.09, "least_direct_gap_eV": 3.23, "magnetic_order": "none"}, "structure": {"cell": {"a": 5.298, "c": 9.084}, "sites": [["Cd", "2a", 0, 0, 0], ["Mo", "2c", 0, 0.5, 0.3175], ["Te", "2c", 0, 0.5, 0.7381], ["O", "4e", 0.1825, 0.6825, 0.433], ["O", "4e", 0.2834, 0.7834, 0.7842], ["O", "4e", 0.3058, 0.8058, 0.1253]], "relaxed_in": "PBE+D3", "starting_structure": "a measured one from the Crystallography Open Database", "before_relaxation": {"space_group": "P-42_1m", "cell": {"a": 5.286, "c": 9.066}, "sites": [["Cd", "2a", 0, 0, 0], ["Mo", "2c", 0, 0.5, 0.314], ["Te", "2c", 0, 0.5, 0.7424], ["O", "4e", 0.1803, 0.6803, 0.4299], ["O", "4e", 0.2821, 0.7821, 0.7872], ["O", "4e", 0.309, 0.809, 0.1231]]}}, "measured": ["Measured at an unlisted temperature: a = 5.286 Å and c = 9.066 Å (Zhao et al., Journal of Materials Chemistry C, 2013; COD 7233205). The relaxed volume is 0.7% larger. In the measured cell, the relaxed fractional coordinates put every atom within 0.04 Å of its measured place."], "notes_on_the_results": {"notes": ["Relaxed CdMoTeO₆: space group P-42_1m, 18 atoms in the primitive cell, 14.17 Å³ per atom, 5.63 g/cm³", "Neighbours: Cd has 8 O (4 at 2.23 and 4 at 2.72 Å). Mo has 4 O (2 at 1.72 and 2 at 1.87 Å) [MoO₄ tetrahedron, angles 105 to 121°]. Te has 4 O (2 at 1.91 and 2 at 2.16 Å, the nearest two 99° apart). O1 has 1 Mo at 1.72 Å. O2 has 1 Mo at 1.87 Å, 1 Te at 2.16 Å (Mo–O–Te 139°) and 2 Cd at 2.72 Å. O3 has 1 Te at 1.91 Å and 2 Cd at 2.23 Å. The shortest Cd–Cd distance is 3.75 Å and Cd–Mo 3.92 Å.", "The strongest bonds, judged by their lengths, form layers, and the shortest contact between those is O–O at 3.00 Å.", "Formation energy: −1.538 eV per atom, from hcp Cd (space group P6_3/mmc), bcc Mo (space group Im-3m), trigonal Te (space group P3_121) and O₂ molecules.", "D3's coefficients for Mo aren't steady in this crystal. As its lengths go from 85% to 102%, their change moves D3's energy by 32 meV per atom, by the program s-dftd3. In our tests of HSE06+D3, crystals in which it moved by over 8 meV per atom typically came out 2% larger in volume than in r²SCAN+rVV10, and others 3% smaller. So this cell and its energy may be false.", "Magnetism: no moments survive from a start with parallel spins.", "Band gap (PBE+D3): 3.09 eV, indirect, from Γ to a point near k = (0.46, 0.01, 0.5). The least direct gap is 3.23 eV, at a point near k = (0.41, 0.05, 0.5). Here k is in the reciprocal axes of the conventional cell."], "on_the_method": {"caveats": ["D3's coefficients for Mo aren't steady in this crystal. As its lengths go from 85% to 102%, their change moves D3's energy by 32 meV per atom, by the program s-dftd3. In our tests of HSE06+D3, crystals in which it moved by over 8 meV per atom typically came out 2% larger in volume than in r²SCAN+rVV10, and others 3% smaller. So this cell and its energy may be false.", "D3's coefficients change steeply with this crystal's size, which may have given it a false cell, energy, modulus or magnetic order."]}}, "run_times": {"this_calculation": ["PBE+D3 single point (18 atoms, 36 k-points, spin-polarised): 12 s on 4 vCPUs (AMD EPYC).", "PBE+D3 relaxation (18 atoms, 36 k-points, 9 steps): 17 s on 4 vCPUs (AMD EPYC).", "PBE+D3 relaxation (18 atoms, 150 k-points, 2 steps): 16 s on 16 vCPUs (Intel Xeon).", "PBE+D3 single point with band energies, 3 runs (18 atoms, 36 k-points): from 10 s (bands at 22 k-points) to 27 s (bands at 44 k-points) on 4 vCPUs (AMD EPYC), summing to 49 s.", "s-dftd3, D3 dispersion energies at several volumes (18 atoms): 1 s on 4 vCPUs (AMD EPYC).", "Together these used 9.5 vCPU-minutes."]}}